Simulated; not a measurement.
{"formula": "La3YP4", "space_group": "Cmmm", "property": "band gap", "method": {"name": "HSE06, without phonons or spin–orbit coupling", "program": "dft", "known_error": "In our tests HSE06 closed several narrow gaps, of up to 0.3 eV, and an optical one of 0.75 eV. A zero can also be false where the real crystal has a lower symmetry."}, "caution": "The crystal's structure or ground state is in some doubt; see the notes after the results.", "structure": {"cell": {"a": 8.427, "b": 11.91, "c": 4.214}, "sites": [["La", "2a", 0, 0, 0], ["La", "4f", 0.25, 0.25, 0.5], ["Y", "2b", 0.5, 0, 0], ["P", "4h", 0.2589, 0, 0.5], ["P", "4i", 0, 0.2547, 0]], "relaxed_in": "r²SCAN+rVV10", "starting_structure": "a calculated one from the Alexandria database"}, "values": {"band_gap_eV": 0.0}, "ground_state": {"method": "r²SCAN+rVV10", "program": "dft", "energy_above_hull_meV_per_atom": 21, "band_gap_eV": 0.0, "magnetic_order": "none"}, "notes_on_the_results": {"notes": ["The bands touch, cross or nearly do, so any gap is under 0.05 eV.", "The band edges aren't followed once the gap has closed, so how far the bands overlap or have crossed is unknown.", "The remaining notes are on the crystal's structure and ground state.", "The ground state's bands, in r²SCAN+rVV10, touch or overlap only slightly, and that functional can close a real gap."]}, "run_times": {"this_property": ["HSE06 single point with band energies (8 atoms, 105 k-points, bands at 3 k-points): 20 s on 16 vCPUs (AMD EPYC)."]}}